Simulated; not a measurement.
{"formula": "Li3P", "space_group": "P6_3/mmc", "property": "doping limits", "method": {"name": "r²SCAN supercells of the charged native defects, at one k-point, corrected for their size, and set against HSE06's band edges", "program": "VASP 6.6.1, with our DFT code for the band edges and the permittivity, and pydefect 0.10.1 for the correction", "known_error": "Where two crystals' limits differed by 0.75 eV or more, the one with the lower value had reached the higher measured carrier density in 26 of 26 p-type pairs, mostly against three oxides, and 36 of 47 n-type ones, and in wide gaps the limits can be too hopeful by 0.7 eV or more."}, "notes": ["The limits are from vacancies of Li and P; interstitial Li and P; the antisites P on Li and Li on P. Net charges are in brackets, with any spin. With its electrons paired, each is taken at its usual charges, or, if it has none, at growing charges of both signs, up to one that is too great for it, and beyond 4 only as far as its ions' full charges lead. Unpaired electrons are tried where one of those states has a level for them. A listed state needn't be the defect's stable one anywhere in the gap, and at a high charge may include carriers that the host traps beside it. The supercell has 64 atoms, and its images lie 10.5 Å apart. There, at one mean-value k-point, away from Γ, VASP relaxed 75 defect structures with PBEsol, and then, with r²SCAN, each defect's best at each charge that it held. A relaxation stops, often at its first step in the second functional, once it is predicted to gain under 4 meV more in the first or 8 meV in the second, and that gain is counted. One that runs out of steps may have up to 50 meV left. The size correction (after Kumagai and Oba) uses a static permittivity of 10.9 to 11.0 by axis.", "A limit is the Fermi level at which the first of these native defects costs nothing, and says nothing of whether a dopant dissolves or is shallow."], "caution": "The crystal's structure or ground state is in some doubt; see the notes after the results.", "values": {"host_band_gap_eV": 1.3, "p_type_limit_above_valence_band_eV": -0.12, "n_type_limit_below_conduction_band_eV": -1.02, "growth_for_these_limits": "the best for each doping"}, "structure": {"cell": {"a": 4.229, "c": 7.557}, "sites": [["Li", "2b", 0, 0, 0.25], ["Li", "4f", "1/3", "2/3", 0.5843], ["P", "2c", "1/3", "2/3", 0.25]], "relaxed_in": "r²SCAN", "starting_structure": "a measured one from the Crystallography Open Database"}, "ground_state": {"method": "r²SCAN", "program": "our DFT code", "energy_above_hull_meV_per_atom": 0, "magnetic_order": "none"}, "notes_on_the_results": {"notes": ["Aligned by the mean electrostatic potential, HSE06's valence-band top lies 0.32 eV below r²SCAN's, and its conduction-band bottom 0.13 eV below r²SCAN's, whose gap is 1.11 eV with the supercell's settings. The chemical potentials are bounded by the crystal's competing phases, calculated in our DFT code with r²SCAN at 0 K. Any lower form of its own formula is ignored.", "p-type limit: −0.12 eV, counted from the valence-band top into the gap, and so inside the band. Only with the Fermi level there would interstitial Li (+) and P on Li (2+) cost nothing. By HSE06's edges that is too near the edge to tell whether p-type doping is hindered. This is in the growth that favours p-type doping most, with chemical potentials, counted from the elements at 0 K, of −0.96 eV for Li and −0.30 eV for P.", "In that growth, with the Fermi level at the valence-band top, the formation energies, in the order in which the donors would pin it, are 0.12 eV for interstitial Li (+), 0.23 eV for P on Li (2+), 0.61 eV for interstitial P (3+), 0.94 eV for P on Li (3+, spin 1/2), 2.04 eV for P on Li (4+), 1.12 eV for interstitial P (2+, spin 1/2), 2.14 eV for the P vacancy (3+), 1.77 eV for the P vacancy (2+, spin 1/2), 1.06 eV for P on Li (+, spin 1/2), 4.11 eV for Li on P (3+, spin 1/2), 1.44 eV for interstitial P (+), 3.78 eV for Li on P (2+), 2.24 eV for the P vacancy (+) and 4.52 eV for Li on P (+, spin 1/2). Where a defect costs more at a greater charge, by these energies it never takes that charge with the Fermi level in the gap. Interstitial Li (+) has 8 Li at 2.50 to 2.64 Å and 4 P at 2.96 to 3.02 Å.", "n-type limit: −1.02 eV, counted from the conduction-band bottom into the gap, and so inside the band. Only with the Fermi level there would the Li vacancy (−) cost nothing. This is in the growth that favours n-type doping most, with chemical potentials, counted from the elements at 0 K, of 0.00 eV for Li and −3.19 eV for P, in equilibrium with elemental Li.", "In that growth, with the Fermi level at the conduction-band bottom, the formation energies, in the order in which the acceptors would pin it, are 1.02 eV for the Li vacancy (−), 3.00 eV for Li on P (2−), 2.28 eV for Li on P (−, spin 1/2), 4.90 eV for P on Li (2−), 4.28 eV for interstitial P (−) and 5.17 eV for P on Li (−, spin 1/2). Where a defect costs more at a greater charge, by these energies it never takes that charge with the Fermi level in the gap. Around the Li vacancy (−), its 7 nearest Li (at first 2.50 to 2.75 Å away) move about 0.25 Å inwards, and its 4 nearest P (at first 2.53 to 2.74 Å away) move about 0.1 Å outwards.", "Li on P (4+) is left out, since it doesn't hold that charge here, and takes electrons from the valence band or from distant atoms. The P vacancy (3−), the P vacancy (−), the P vacancy (2−), interstitial P (3−), interstitial P (2−), P on Li (4−), P on Li (3−), Li on P (4−) and Li on P (3−) are left out, since each doesn't hold that charge here, and gives electrons to the conduction band or to distant atoms. Whether a defect holds a charge was tested only in PBEsol or r²SCAN, so a state that is left out might be held with the Fermi level between r²SCAN's band edge and HSE06's. The p-type limit lies beyond r²SCAN's own band edge, so such a state could pin the Fermi level sooner. A hole or an electron in a wide orbital that is made of a band's own states is taken to move with that band's edge from r²SCAN to HSE06. The formation energies above include that change, which is −0.54 eV for Li on P (2−) and −0.27 eV for Li on P (−, spin 1/2). Far inside a band, a charge state that wasn't calculated can form first. So may one that the defect doesn't hold at the band's edge. Such a limit can therefore be too hopeful, by up to about 1 eV.", "The remaining notes are on the crystal's structure and ground state.", "Learned potentials relaxed some other structures of this formula and put them higher, and DFT didn't calculate them, so one may still be lower.", "At its size, the gap in r²SCAN is typically 20 to 40% too narrow, by our tests, and can be under half the real one."]}, "run_times": {"this_property": ["Our DFT code, r²SCAN single point (8 atoms, 108 k-points): 4 s on 4 vCPUs (Intel Xeon).", "Our DFT code, HSE06 single point with band energies (8 atoms, 196 k-points, bands at 2 k-points): 25 s on 16 vCPUs (Intel Xeon).", "Our DFT code, r²SCAN single point with band energies (8 atoms, 196 k-points, bands at 4 k-points): 6 s on 4 vCPUs (Intel Xeon).", "Our DFT code, r²SCAN DFPT Γ-point phonons, permittivity and Born charges with their ground state (8 atoms, 196 k-points, further k-points of its own for the field's response): 17 s on 16 vCPUs (Intel Xeon).", "pydefect, finite-size charge corrections, 98 runs: 1 to 4 s each on 4 vCPUs, summing to 3.8 min.", "Its runs, timed or not, include those on the perfect crystal, and any on an element, but not those behind its hull of competing phases."]}}